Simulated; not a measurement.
{"formula": "Sc5ZrAl6", "space_group": "Immm", "property": "electric field gradients and quadrupole couplings", "method": {"name": "r²SCAN", "program": "dft", "known_error": "In our tests on 74 crystals, 83 quadrupole couplings of various elements lay typically 10% from the measured ones, and within 25% four times in five, though small ones can be far off."}, "notes": ["The gradients are for atoms at rest. Vzz is the tensor's principal value of largest size. A coupling is the size of eQVzz/h, for the isotope's tabulated quadrupole moment Q (Stone, IAEA, INDC(NDS)-0833, 2021). A site's number counts its element's sites in the structure's order."], "caution": "Some of these results are doubtful; see the notes after them.", "structure": {"cell": {"a": 4.759, "b": 6.768, "c": 14.241}, "sites": [["Sc", "2a", 0, 0, 0], ["Sc", "4i", 0, 0, 0.3361], ["Sc", "4j", 0.5, 0, 0.1691], ["Zr", "2d", 0.5, 0, 0.5], ["Al", "4h", 0, 0.2543, 0.5], ["Al", "8l", 0, 0.2471, 0.167]], "relaxed_in": "r²SCAN", "starting_structure": "a calculated one from the Alexandria database"}, "values": {"sites": {"Sc1": {"Vzz_1e21_V_per_m2": -0.56, "asymmetry": 0.65, "isotope": "45Sc", "quadrupole_coupling_size_MHz": 2.98, "highest_NQR_line_MHz": 0.609}, "Sc2": {"Vzz_1e21_V_per_m2": 0.42, "asymmetry": 0.3, "isotope": "45Sc", "quadrupole_coupling_size_MHz": 2.24, "highest_NQR_line_MHz": 0.476}, "Sc3": {"Vzz_1e21_V_per_m2": 0.07, "asymmetry": 0.02, "isotope": "45Sc", "quadrupole_coupling_size_MHz": 0.389, "highest_NQR_line_MHz": 0.083}, "Zr": {"Vzz_1e21_V_per_m2": 0.32, "asymmetry": 0.49, "isotope": "91Zr", "quadrupole_coupling_size_MHz": 1.36, "highest_NQR_line_MHz": 0.391}, "Al1": {"Vzz_1e21_V_per_m2": -0.34, "asymmetry": 0.78, "Vzz_axis": "along a", "isotope": "27Al", "quadrupole_coupling_size_MHz": 1.21, "highest_NQR_line_MHz": 0.333}, "Al2": {"Vzz_1e21_V_per_m2": -0.34, "asymmetry": 0.26, "Vzz_axis": "along its bonds to Sc and Zr", "isotope": "27Al", "quadrupole_coupling_size_MHz": 1.2, "highest_NQR_line_MHz": 0.356}}}, "ground_state": {"method": "r²SCAN", "program": "dft", "energy_above_hull_meV_per_atom": 39, "magnetic_order": "none"}, "notes_on_the_results": {"notes": ["By Löwdin's projections, Al1's p orbital along the axis of Vzz holds 0.82 electrons, and the two across it 0.81 each on average; Al2's p orbital along the axis of Vzz holds 0.83 electrons, and the two across it 0.82 each on average. These counts move charge from anions to cations, so they compare only between sites with like neighbours, and to about 0.03 electron. In our tests an imbalance of under 0.2 electron followed the gradient poorly.", "At Sc1, Sc2, Sc3 and Zr, a coarser mesh of k-points may change the gradient by up to a quarter, or by 0.04 × 10²¹ V/m² where it is small."]}, "run_times": {"this_property": ["r²SCAN single point with electric field gradients, 2 runs (12 atoms): 7 s (432 k-points) and 12 s (960 k-points) on 16 vCPUs (AMD EPYC).", "r²SCAN single point (12 atoms, 432 k-points): 9 s on 16 vCPUs (AMD EPYC).", "Together these used 7.5 vCPU-minutes."]}}